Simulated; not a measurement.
{"formula": "LiMnGaF6", "space_group": "P-31c", "property": "relaxed structure and formation energy", "method": {"name": "r²SCAN+U (U = 1.7 eV on Mn)", "program": "dft", "known_error": "On oxides and halides with a U in our tests, it missed measured formation enthalpies by 0.03 eV per atom and volumes by 1% on average. Its competing phases and elements may have used any of our builds. Put on one zero, their energies agreed within 0.13 meV per atom in nine of ten, but about one magnetic run in fifty ended in another state."}, "notes": ["A learned potential took the relaxation's first steps, and DFT finished it. No distortion of lower symmetry was looked for, except any that an order of spins or orbitals brings, so the crystal may be unstable against one.", "The hull is built from a list of measured and predicted phases of these elements, in the same method. Most of those were relaxed by a learned potential and then loosely by DFT, which in a few left the potential's cell as it was.", "The energies of the metals with a U, and of O₂, F₂ and Cl₂, each have a shift that is fitted to measured formation enthalpies.", "In our tests on fluorides of Cr and Co, the method favoured the metal's higher valence by about 0.2 eV per metal atom, which bears on the energy above the hull.", "The formation energy is relative to bcc Li, Mn's fitted energy, α-Ga and F₂'s fitted energy.", "In our tests on five chlorides and bromides, the gap in r²SCAN with a U was up to 1.5 eV too narrow. We have tested no fluoride, whose gap may be several eV too narrow.", "r²SCAN+U can choose the wrong magnetic order, or give one to a crystal that really has none."], "values": {"formation_energy_eV_per_atom": -3.023, "energy_above_hull_meV_per_atom": 0, "band_gap_eV": 4.44, "gap_is_direct": true, "least_direct_gap_eV": 4.44, "density_g_per_cm3": 4.09, "volume_Å3_per_atom": 11.08, "magnetic_order": "antiferromagnetic", "kind_of_order_is_decided_in_this_method": true, "net_moment_μB_per_formula_unit": 0.0, "dimensions_of_bonding": 3, "is_polar": false, "nearest_neighbours_Å": {"Ga–F": 1.89, "Li–F": 1.99, "Mn–F": 2.14}, "neighbours": {"Li": "6 F at 1.99 Å [LiF₆ octahedron, angles 81 to 95°]", "Mn": "6 F at 2.14 Å [MnF₆ octahedron]", "Ga": "6 F at 1.89 Å [GaF₆ octahedron]", "F": "1 Ga at 1.89 Å, 1 Li at 1.99 Å and 1 Mn at 2.14 Å"}, "shortest_distances_of_other_pairs_Å": {"Li–Ga": 2.89, "Li–Mn": 3.69, "Mn–Ga": 3.69}, "lowest_mixture_of_other_formulas": [{"formula": "LiGaF4", "space_group": "P2_1/c", "share_of_atoms": 0.667, "formation_energy_eV_per_atom": -3.027, "structure_is_by_analogy": true}, {"formula": "MnF2", "space_group": "P4_2/mnm", "share_of_atoms": 0.333, "formation_energy_eV_per_atom": -2.953, "structure_is_from": "the Materials Project"}], "energy_above_that_mixture_meV_per_atom": -21}, "structure": {"cell": {"a": 5.002, "c": 9.203}, "sites": [["Li", "2c", "1/3", "2/3", 0.25], ["Mn", "2b", 0, 0, 0], ["Ga", "2d", "2/3", "1/3", 0.25], ["F", "12i", 0.0158, 0.3561, 0.6352]], "relaxed_in": "r²SCAN+U (U = 1.7 eV on Mn)", "before_relaxation": {"source": "a calculated one from the Alexandria database", "space_group": "P-31c", "cell": {"a": 5.1, "c": 9.323}, "sites": [["Li", "2c", "1/3", "2/3", 0.25], ["Mn", "2b", 0, 0, 0], ["Ga", "2d", "2/3", "1/3", 0.25], ["F", "12i", 0.0177, 0.3556, 0.6349]]}}, "notes_on_the_results": {"notes": ["The lowest orders that were compared lie within 1 meV per magnetic atom of each other, so in this method the crystal would order only below about 10 K, if at all, unless other pairs of spins couple more strongly.", "Through its 6 F, Li shares edges with 3 Ga, and corners with 6 Mn. Through its 6 F, Mn shares corners with 6 Li and 6 Ga. Through its 6 F, Ga shares edges with 3 Li, and corners with 6 Mn.", "Another structure of this formula, one from the Materials Project in space group P321, lies 1 meV per atom above the crystal, which counts as a tie, and its volume is about 2% larger.", "Occupations of the d shells' natural orbitals, out of 1 for each spin, with U = 1.7 eV on Mn: Mn, majority 1.00 × 3, 0.99 × 2 and minority 0.06 × 2, 0.02 × 3.", "The band gap is direct, at Γ."]}, "run_times": {"relaxation_and_ground_state": ["The learned potential PET-OMat, first guess at the structure, which DFT may not use (18 atoms): 10 s on 4 vCPUs (Intel Xeon).", "r²SCAN+U single point, 5 runs (18 atoms, spin-polarised): from 14 s (48 k-points, light settings) to 34 s (96 k-points, light settings) on 4 vCPUs (Intel Xeon), summing to 1.7 min.", "r²SCAN+U single point, 7 runs (spin-polarised): from 8 s (36 atoms, 24 k-points, light settings) to 31 s (72 atoms, 24 k-points, light settings) on 16 vCPUs, summing to 1.7 min.", "r²SCAN+U relaxation (18 atoms, 48 k-points, spin-polarised, 6 steps): 6 s on 16 vCPUs (AMD EPYC).", "r²SCAN+U single point with band energies, 2 runs (18 atoms, 256 k-points, spin-polarised): 9 s (bands at 72 k-points) and 14 s (bands at 4 k-points) on 16 vCPUs.", "Together these used 42 vCPU-minutes."]}}